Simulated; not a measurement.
{"series": "on several surfaces: first SiH₃(NiPr₂) binds at X–H and loses NiPr₂ as HNiPr₂; and in this step NH₃ replaces the grafted group's H with NH₂, releasing H₂", "what_changes": "the surface", "about": "These values are gathered from the members' own records, and the series may have further members that aren't given here. A pair of members is compared in the methods that have both. The methods disagree on it if two put it in opposite orders, each by more than any stated margin, and it's otherwise too close to tell if one is within that margin. Signs are counted likewise. A percentage is null where the mean size is within the margin. Agreement between methods doesn't show that they're right.", "quantities": [{"quantity": "the barrier from the lowest earlier minimum on the surface to the saddle, in eV", "methods_and_checks": ["Plane-wave PAW DFT on slabs in the DFT code, with no zero-point terms. A learned potential proposed the structures, r²SCAN+rVV10 converged them, and any other method is a single point on those. This sort of step missed our check against measurements. Against 4 measured apparent activation energies, of silanes with silica's OH and of water with Al–CH₃, with zero-point terms added, r²SCAN+rVV10 was off by 0.27 eV on average (31% of their mean size), and too low in 2. On the same structures the error was 0.26 eV (30%) in HSE06-D3(BJ), 0.28 eV (33%) in rev-vdW-DF2, 0.48 eV (56%) in RPBE. Of 5 differences over 0.3 eV between those cases, r²SCAN+rVV10 had the right sign in 3, and was off by 0.45 eV (55%) on average. One reference was measured in supercritical CO₂, and one is our slope through two measured rates. No barrier of a metal precursor, or on a nitride, was checked. As a rough test of energies, one molecule's ligand exchanges in r²SCAN+rVV10 released this share of a whole cycle's measured heat, which includes the film's condensation: 72% for Al₂O₃. RPBE has no dispersion term, so can put a state that dispersion binds, as it does a large adsorbed molecule, far too high. The methods' agreement is therefore also counted without it. A value “on a cluster” is a hybrid's on the slab, corrected to the named method on a cluster that is cut from it, and so isn't independent of that hybrid's."], "members": [{"member": "α-cristobalite SiO₂(101) with 4.9 single silanols per nm²", "note": "Its own record lists a doubt.", "r²SCAN+rVV10": 1.2, "CCSD(T) on a cluster": 1.52, "HSE06-D3(BJ)": 1.27, "rev-vdW-DF2": 1.23, "RPBE": 1.45, "ωB97M-V": 1.44}, {"member": "β-Si₃N₄(0001) with 6.0 NH₂ and 6.0 NH per nm²", "r²SCAN+rVV10": 1.34, "CCSD(T) on a cluster": 1.49, "HSE06-D3(BJ)": 1.38, "rev-vdW-DF2": 1.37, "RPBE": 1.55, "ωB97M-V": 1.44}], "agreement": {"margin": 0.03, "all methods but CCSD(T) on a cluster and RPBE": {"on_each_member's_sign": {"agree": 2, "disagree": 0}, "on_each_pair's_order": {"agree": 0, "disagree": 0, "too_close_to_tell": 1}}, "all methods": {"on_each_member's_sign": {"agree": 2, "disagree": 0}, "on_each_pair's_order": {"agree": 0, "disagree": 0, "too_close_to_tell": 1}}, "HSE06-D3(BJ) against r²SCAN+rVV10": {"on_each_member's_sign": {"agree": 2, "disagree": 0}, "on_each_pair's_order": {"agree": 1, "disagree": 0}, "mean_difference": 0.055, "mean_absolute_difference_as_percent_of_the_mean_size": 4.3, "mean_absolute_difference_in_changes_between_members_as_percent_of_their_mean_size": 21.4}, "rev-vdW-DF2 against r²SCAN+rVV10": {"on_each_member's_sign": {"agree": 2, "disagree": 0}, "on_each_pair's_order": {"agree": 1, "disagree": 0}, "mean_difference": 0.03, "mean_absolute_difference_as_percent_of_the_mean_size": 2.4, "mean_absolute_difference_in_changes_between_members_as_percent_of_their_mean_size": 0.0}, "ωB97M-V against r²SCAN+rVV10": {"on_each_member's_sign": {"agree": 2, "disagree": 0}, "on_each_pair's_order": {"agree": 0, "disagree": 0, "too_close_to_tell": 1}, "mean_difference": 0.17, "mean_absolute_difference_as_percent_of_the_mean_size": 13.4, "mean_absolute_difference_in_changes_between_members_as_percent_of_their_mean_size": 100.0}, "CCSD(T) on a cluster against r²SCAN+rVV10": {"on_each_member's_sign": {"agree": 2, "disagree": 0}, "on_each_pair's_order": {"agree": 0, "disagree": 0, "too_close_to_tell": 1}, "mean_difference": 0.235, "mean_absolute_difference_as_percent_of_the_mean_size": 18.5, "mean_absolute_difference_in_changes_between_members_as_percent_of_their_mean_size": 121.4}, "RPBE against r²SCAN+rVV10": {"on_each_member's_sign": {"agree": 2, "disagree": 0}, "on_each_pair's_order": {"agree": 1, "disagree": 0}, "mean_difference": 0.23, "mean_absolute_difference_as_percent_of_the_mean_size": 18.1, "mean_absolute_difference_in_changes_between_members_as_percent_of_their_mean_size": 28.6}}}, {"quantity": "the largest rise on the whole way from the reactants to the products, any desorption included, in eV", "methods_and_checks": ["Plane-wave PAW DFT on slabs in the DFT code, with no zero-point terms. A learned potential proposed the structures, r²SCAN+rVV10 converged them, and any other method is a single point on those. This sort of step missed our check against measurements. Against 4 measured apparent activation energies, of silanes with silica's OH and of water with Al–CH₃, with zero-point terms added, r²SCAN+rVV10 was off by 0.27 eV on average (31% of their mean size), and too low in 2. On the same structures the error was 0.26 eV (30%) in HSE06-D3(BJ), 0.28 eV (33%) in rev-vdW-DF2, 0.48 eV (56%) in RPBE. Of 5 differences over 0.3 eV between those cases, r²SCAN+rVV10 had the right sign in 3, and was off by 0.45 eV (55%) on average. One reference was measured in supercritical CO₂, and one is our slope through two measured rates. No barrier of a metal precursor, or on a nitride, was checked. As a rough test of energies, one molecule's ligand exchanges in r²SCAN+rVV10 released this share of a whole cycle's measured heat, which includes the film's condensation: 72% for Al₂O₃. RPBE has no dispersion term, so can put a state that dispersion binds, as it does a large adsorbed molecule, far too high. The methods' agreement is therefore also counted without it. A value “on a cluster” is a hybrid's on the slab, corrected to the named method on a cluster that is cut from it, and so isn't independent of that hybrid's."], "members": [{"member": "α-cristobalite SiO₂(101) with 4.9 single silanols per nm²", "note": "Its own record lists a doubt.", "r²SCAN+rVV10": 1.2, "CCSD(T) on a cluster": 1.52, "HSE06-D3(BJ)": 1.27, "rev-vdW-DF2": 1.23, "RPBE": 1.45, "ωB97M-V": 1.44}, {"member": "β-Si₃N₄(0001) with 6.0 NH₂ and 6.0 NH per nm²", "r²SCAN+rVV10": 1.34, "CCSD(T) on a cluster": 1.49, "HSE06-D3(BJ)": 1.38, "rev-vdW-DF2": 1.37, "RPBE": 1.55, "ωB97M-V": 1.44}], "agreement": {"margin": 0.03, "all methods but CCSD(T) on a cluster and RPBE": {"on_each_member's_sign": {"agree": 2, "disagree": 0}, "on_each_pair's_order": {"agree": 0, "disagree": 0, "too_close_to_tell": 1}}, "all methods": {"on_each_member's_sign": {"agree": 2, "disagree": 0}, "on_each_pair's_order": {"agree": 0, "disagree": 0, "too_close_to_tell": 1}}, "HSE06-D3(BJ) against r²SCAN+rVV10": {"on_each_member's_sign": {"agree": 2, "disagree": 0}, "on_each_pair's_order": {"agree": 1, "disagree": 0}, "mean_difference": 0.055, "mean_absolute_difference_as_percent_of_the_mean_size": 4.3, "mean_absolute_difference_in_changes_between_members_as_percent_of_their_mean_size": 21.4}, "rev-vdW-DF2 against r²SCAN+rVV10": {"on_each_member's_sign": {"agree": 2, "disagree": 0}, "on_each_pair's_order": {"agree": 1, "disagree": 0}, "mean_difference": 0.03, "mean_absolute_difference_as_percent_of_the_mean_size": 2.4, "mean_absolute_difference_in_changes_between_members_as_percent_of_their_mean_size": 0.0}, "ωB97M-V against r²SCAN+rVV10": {"on_each_member's_sign": {"agree": 2, "disagree": 0}, "on_each_pair's_order": {"agree": 0, "disagree": 0, "too_close_to_tell": 1}, "mean_difference": 0.17, "mean_absolute_difference_as_percent_of_the_mean_size": 13.4, "mean_absolute_difference_in_changes_between_members_as_percent_of_their_mean_size": 100.0}, "CCSD(T) on a cluster against r²SCAN+rVV10": {"on_each_member's_sign": {"agree": 2, "disagree": 0}, "on_each_pair's_order": {"agree": 0, "disagree": 0, "too_close_to_tell": 1}, "mean_difference": 0.235, "mean_absolute_difference_as_percent_of_the_mean_size": 18.5, "mean_absolute_difference_in_changes_between_members_as_percent_of_their_mean_size": 121.4}, "RPBE against r²SCAN+rVV10": {"on_each_member's_sign": {"agree": 2, "disagree": 0}, "on_each_pair's_order": {"agree": 1, "disagree": 0}, "mean_difference": 0.23, "mean_absolute_difference_as_percent_of_the_mean_size": 18.1, "mean_absolute_difference_in_changes_between_members_as_percent_of_their_mean_size": 28.6}}}, {"quantity": "the saddle's energy from the gas, in eV", "methods_and_checks": ["Plane-wave PAW DFT on slabs in the DFT code, with no zero-point terms. A learned potential proposed the structures, r²SCAN+rVV10 converged them, and any other method is a single point on those. This sort of step missed our check against measurements. Against 4 measured apparent activation energies, of silanes with silica's OH and of water with Al–CH₃, with zero-point terms added, r²SCAN+rVV10 was off by 0.27 eV on average (31% of their mean size), and too low in 2. On the same structures the error was 0.26 eV (30%) in HSE06-D3(BJ), 0.28 eV (33%) in rev-vdW-DF2, 0.48 eV (56%) in RPBE. Of 5 differences over 0.3 eV between those cases, r²SCAN+rVV10 had the right sign in 3, and was off by 0.45 eV (55%) on average. One reference was measured in supercritical CO₂, and one is our slope through two measured rates. No barrier of a metal precursor, or on a nitride, was checked. As a rough test of energies, one molecule's ligand exchanges in r²SCAN+rVV10 released this share of a whole cycle's measured heat, which includes the film's condensation: 72% for Al₂O₃. RPBE has no dispersion term, so can put a state that dispersion binds, as it does a large adsorbed molecule, far too high. The methods' agreement is therefore also counted without it. A value “on a cluster” is a hybrid's on the slab, corrected to the named method on a cluster that is cut from it, and so isn't independent of that hybrid's."], "members": [{"member": "α-cristobalite SiO₂(101) with 4.9 single silanols per nm²", "note": "Its own record lists a doubt.", "r²SCAN+rVV10": 0.49, "CCSD(T) on a cluster": 0.87, "HSE06-D3(BJ)": 0.56, "rev-vdW-DF2": 0.53, "RPBE": 1.05, "ωB97M-V": 0.79}, {"member": "β-Si₃N₄(0001) with 6.0 NH₂ and 6.0 NH per nm²", "r²SCAN+rVV10": 1.07, "CCSD(T) on a cluster": 1.24, "HSE06-D3(BJ)": 1.12, "rev-vdW-DF2": 1.14, "RPBE": 1.57, "ωB97M-V": 1.19}], "agreement": {"margin": 0.03, "all methods but CCSD(T) on a cluster and RPBE": {"on_each_member's_sign": {"agree": 2, "disagree": 0}, "on_each_pair's_order": {"agree": 1, "disagree": 0}}, "all methods": {"on_each_member's_sign": {"agree": 2, "disagree": 0}, "on_each_pair's_order": {"agree": 1, "disagree": 0}}, "HSE06-D3(BJ) against r²SCAN+rVV10": {"on_each_member's_sign": {"agree": 2, "disagree": 0}, "on_each_pair's_order": {"agree": 1, "disagree": 0}, "mean_difference": 0.06, "mean_absolute_difference_as_percent_of_the_mean_size": 7.7, "mean_absolute_difference_in_changes_between_members_as_percent_of_their_mean_size": 3.4}, "rev-vdW-DF2 against r²SCAN+rVV10": {"on_each_member's_sign": {"agree": 2, "disagree": 0}, "on_each_pair's_order": {"agree": 1, "disagree": 0}, "mean_difference": 0.055, "mean_absolute_difference_as_percent_of_the_mean_size": 7.1, "mean_absolute_difference_in_changes_between_members_as_percent_of_their_mean_size": 5.2}, "ωB97M-V against r²SCAN+rVV10": {"on_each_member's_sign": {"agree": 2, "disagree": 0}, "on_each_pair's_order": {"agree": 1, "disagree": 0}, "mean_difference": 0.21, "mean_absolute_difference_as_percent_of_the_mean_size": 26.9, "mean_absolute_difference_in_changes_between_members_as_percent_of_their_mean_size": 31.0}, "CCSD(T) on a cluster against r²SCAN+rVV10": {"on_each_member's_sign": {"agree": 2, "disagree": 0}, "on_each_pair's_order": {"agree": 1, "disagree": 0}, "mean_difference": 0.275, "mean_absolute_difference_as_percent_of_the_mean_size": 35.3, "mean_absolute_difference_in_changes_between_members_as_percent_of_their_mean_size": 36.2}, "RPBE against r²SCAN+rVV10": {"on_each_member's_sign": {"agree": 2, "disagree": 0}, "on_each_pair's_order": {"agree": 1, "disagree": 0}, "mean_difference": 0.53, "mean_absolute_difference_as_percent_of_the_mean_size": 67.9, "mean_absolute_difference_in_changes_between_members_as_percent_of_their_mean_size": 10.3}}}, {"quantity": "the adsorption energy, in eV", "methods_and_checks": ["Plane-wave PAW DFT on slabs in the DFT code, with no zero-point terms. A learned potential proposed the structures, r²SCAN+rVV10 converged them, and any other method is a single point on those. This sort of step missed our check against measurements. Against 4 measured apparent activation energies, of silanes with silica's OH and of water with Al–CH₃, with zero-point terms added, r²SCAN+rVV10 was off by 0.27 eV on average (31% of their mean size), and too low in 2. On the same structures the error was 0.26 eV (30%) in HSE06-D3(BJ), 0.28 eV (33%) in rev-vdW-DF2, 0.48 eV (56%) in RPBE. Of 5 differences over 0.3 eV between those cases, r²SCAN+rVV10 had the right sign in 3, and was off by 0.45 eV (55%) on average. One reference was measured in supercritical CO₂, and one is our slope through two measured rates. No barrier of a metal precursor, or on a nitride, was checked. As a rough test of energies, one molecule's ligand exchanges in r²SCAN+rVV10 released this share of a whole cycle's measured heat, which includes the film's condensation: 72% for Al₂O₃. RPBE has no dispersion term, so can put a state that dispersion binds, as it does a large adsorbed molecule, far too high. The methods' agreement is therefore also counted without it. A value “on a cluster” is a hybrid's on the slab, corrected to the named method on a cluster that is cut from it, and so isn't independent of that hybrid's."], "members": [{"member": "α-cristobalite SiO₂(101) with 4.9 single silanols per nm²", "note": "Its own record lists a doubt.", "r²SCAN+rVV10": -0.72, "CCSD(T) on a cluster": -0.65, "HSE06-D3(BJ)": -0.71, "rev-vdW-DF2": -0.7, "RPBE": -0.4, "ωB97M-V": -0.65}, {"member": "β-Si₃N₄(0001) with 6.0 NH₂ and 6.0 NH per nm²", "r²SCAN+rVV10": -0.26, "CCSD(T) on a cluster": -0.25, "HSE06-D3(BJ)": -0.26, "rev-vdW-DF2": -0.23, "RPBE": 0.02, "ωB97M-V": -0.25}], "agreement": {"margin": 0.03, "all methods but CCSD(T) on a cluster and RPBE": {"on_each_member's_sign": {"agree": 2, "disagree": 0}, "on_each_pair's_order": {"agree": 1, "disagree": 0}}, "all methods": {"on_each_member's_sign": {"agree": 1, "disagree": 0, "too_close_to_tell": 1}, "on_each_pair's_order": {"agree": 1, "disagree": 0}}, "HSE06-D3(BJ) against r²SCAN+rVV10": {"on_each_member's_sign": {"agree": 2, "disagree": 0}, "on_each_pair's_order": {"agree": 1, "disagree": 0}, "mean_difference": 0.005, "mean_absolute_difference_as_percent_of_the_mean_size": 1.0, "mean_absolute_difference_in_changes_between_members_as_percent_of_their_mean_size": 2.2}, "rev-vdW-DF2 against r²SCAN+rVV10": {"on_each_member's_sign": {"agree": 2, "disagree": 0}, "on_each_pair's_order": {"agree": 1, "disagree": 0}, "mean_difference": 0.025, "mean_absolute_difference_as_percent_of_the_mean_size": 5.1, "mean_absolute_difference_in_changes_between_members_as_percent_of_their_mean_size": 2.2}, "ωB97M-V against r²SCAN+rVV10": {"on_each_member's_sign": {"agree": 2, "disagree": 0}, "on_each_pair's_order": {"agree": 1, "disagree": 0}, "mean_difference": 0.04, "mean_absolute_difference_as_percent_of_the_mean_size": 8.2, "mean_absolute_difference_in_changes_between_members_as_percent_of_their_mean_size": 13.0}, "CCSD(T) on a cluster against r²SCAN+rVV10": {"on_each_member's_sign": {"agree": 2, "disagree": 0}, "on_each_pair's_order": {"agree": 1, "disagree": 0}, "mean_difference": 0.04, "mean_absolute_difference_as_percent_of_the_mean_size": 8.2, "mean_absolute_difference_in_changes_between_members_as_percent_of_their_mean_size": 13.0}, "RPBE against r²SCAN+rVV10": {"on_each_member's_sign": {"agree": 1, "disagree": 0, "too_close_to_tell": 1}, "on_each_pair's_order": {"agree": 1, "disagree": 0}, "mean_difference": 0.3, "mean_absolute_difference_as_percent_of_the_mean_size": 61.2, "mean_absolute_difference_in_changes_between_members_as_percent_of_their_mean_size": 8.7}}}, {"quantity": "the reaction energy, in eV", "methods_and_checks": ["Plane-wave PAW DFT on slabs in the DFT code, with no zero-point terms. A learned potential proposed the structures, r²SCAN+rVV10 converged them, and any other method is a single point on those. This sort of step missed our check against measurements. Against 4 measured apparent activation energies, of silanes with silica's OH and of water with Al–CH₃, with zero-point terms added, r²SCAN+rVV10 was off by 0.27 eV on average (31% of their mean size), and too low in 2. On the same structures the error was 0.26 eV (30%) in HSE06-D3(BJ), 0.28 eV (33%) in rev-vdW-DF2, 0.48 eV (56%) in RPBE. Of 5 differences over 0.3 eV between those cases, r²SCAN+rVV10 had the right sign in 3, and was off by 0.45 eV (55%) on average. One reference was measured in supercritical CO₂, and one is our slope through two measured rates. No barrier of a metal precursor, or on a nitride, was checked. As a rough test of energies, one molecule's ligand exchanges in r²SCAN+rVV10 released this share of a whole cycle's measured heat, which includes the film's condensation: 72% for Al₂O₃. RPBE has no dispersion term, so can put a state that dispersion binds, as it does a large adsorbed molecule, far too high. The methods' agreement is therefore also counted without it. A value “on a cluster” is a hybrid's on the slab, corrected to the named method on a cluster that is cut from it, and so isn't independent of that hybrid's."], "members": [{"member": "α-cristobalite SiO₂(101) with 4.9 single silanols per nm²", "note": "Its own record lists a doubt.", "r²SCAN+rVV10": -0.93, "CCSD(T) on a cluster": -0.86, "HSE06-D3(BJ)": -0.83, "rev-vdW-DF2": -0.89, "RPBE": -0.59, "ωB97M-V": -0.85}, {"member": "β-Si₃N₄(0001) with 6.0 NH₂ and 6.0 NH per nm²", "r²SCAN+rVV10": -0.51, "CCSD(T) on a cluster": -0.49, "HSE06-D3(BJ)": -0.42, "rev-vdW-DF2": -0.47, "RPBE": -0.21, "ωB97M-V": -0.48}], "agreement": {"margin": 0.03, "all methods but CCSD(T) on a cluster and RPBE": {"on_each_member's_sign": {"agree": 2, "disagree": 0}, "on_each_pair's_order": {"agree": 1, "disagree": 0}}, "all methods": {"on_each_member's_sign": {"agree": 2, "disagree": 0}, "on_each_pair's_order": {"agree": 1, "disagree": 0}}, "HSE06-D3(BJ) against r²SCAN+rVV10": {"on_each_member's_sign": {"agree": 2, "disagree": 0}, "on_each_pair's_order": {"agree": 1, "disagree": 0}, "mean_difference": 0.095, "mean_absolute_difference_as_percent_of_the_mean_size": 13.2, "mean_absolute_difference_in_changes_between_members_as_percent_of_their_mean_size": 2.4}, "rev-vdW-DF2 against r²SCAN+rVV10": {"on_each_member's_sign": {"agree": 2, "disagree": 0}, "on_each_pair's_order": {"agree": 1, "disagree": 0}, "mean_difference": 0.04, "mean_absolute_difference_as_percent_of_the_mean_size": 5.6, "mean_absolute_difference_in_changes_between_members_as_percent_of_their_mean_size": 0.0}, "ωB97M-V against r²SCAN+rVV10": {"on_each_member's_sign": {"agree": 2, "disagree": 0}, "on_each_pair's_order": {"agree": 1, "disagree": 0}, "mean_difference": 0.055, "mean_absolute_difference_as_percent_of_the_mean_size": 7.6, "mean_absolute_difference_in_changes_between_members_as_percent_of_their_mean_size": 11.9}, "CCSD(T) on a cluster against r²SCAN+rVV10": {"on_each_member's_sign": {"agree": 2, "disagree": 0}, "on_each_pair's_order": {"agree": 1, "disagree": 0}, "mean_difference": 0.045, "mean_absolute_difference_as_percent_of_the_mean_size": 6.3, "mean_absolute_difference_in_changes_between_members_as_percent_of_their_mean_size": 11.9}, "RPBE against r²SCAN+rVV10": {"on_each_member's_sign": {"agree": 2, "disagree": 0}, "on_each_pair's_order": {"agree": 1, "disagree": 0}, "mean_difference": 0.32, "mean_absolute_difference_as_percent_of_the_mean_size": 44.4, "mean_absolute_difference_in_changes_between_members_as_percent_of_their_mean_size": 9.5}}}]}